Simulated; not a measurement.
{"formula": "Tl2CuRhF6", "space_group": "Fm-3m", "property": "spin–orbit splittings at the band edges", "method": {"name": "r²SCAN with spin–orbit coupling", "program": "dft", "known_error": "In our tests on 11 semiconductors with no atom heavier than tellurium, r²SCAN's split-off energies were typically 5% under the measured ones (in Carrier and Wei, arXiv:cond-mat/0403409), while its gaps are usually too narrow, and its spin splittings have had only one test against measurement (Sakano et al., arXiv:1205.3005)."}, "notes": ["The bands, and so the gap, were made self-consistent with spin–orbit coupling, with no atom moved.", "The crystal has an inversion, which with time reversal keeps every level twofold, so no band's spins are split.", "Coordinates of k are in the reciprocal axes of the conventional cell.", "The remaining notes are on the crystal's structure and ground state.", "r²SCAN puts Cu's and Ag's filled d levels too high, so such a compound's gap is typically 1 to 2 eV too narrow, and can close."], "values": {"r²SCAN_gap_without_the_coupling_eV": 0.57, "r²SCAN_gap_with_the_coupling_eV": 0.54, "valence_top_at": "near k = (0.5, 0.5, 0.33)", "conduction_bottom_at": "X", "valence_spin_splitting_meV": 0, "valence_spin_splitting_coefficient_α_eV_Å": 0, "conduction_spin_splitting_meV": 0, "conduction_spin_splitting_coefficient_α_eV_Å": 0}, "structure": {"cell": {"a": 8.33}, "sites": [["Tl", "8c", 0.25, 0.25, 0.25], ["Cu", "4a", 0, 0, 0], ["Rh", "4b", 0.5, 0.5, 0.5], ["F", "24e", 0.2543, 0, 0]], "relaxed_in": "r²SCAN", "starting_structure": "a calculated one from the Open Quantum Materials Database"}, "ground_state": {"method": "r²SCAN", "program": "dft", "energy_above_hull_meV_per_atom": 41, "magnetic_order": "none"}, "notes_on_the_results": {"notes": ["Without the coupling, neither edge is a threefold level that lies clear of the other bands, so no split-off energy is given."]}, "run_times": {"this_property": ["r²SCAN+SOC single point with band energies (10 atoms, 5×5×5 k-mesh, with a search for the band edges over many further k-points): 10 s on 16 vCPUs (Intel Xeon)."]}}